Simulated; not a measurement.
{"material": "amorphous Al₈₀Ca₂₀ oxynitride with 41% N", "nominal_atomic_percent": {"Al": 37.01, "Ca": 9.25, "N": 22.03, "O": 31.71}, "how_its_cells_were_made": "The learned potential PET-MAD-S 1.6 cooled 6 melts of about 98 atoms (starting temperature 3400 to 4100 K) at 75 to 89 K/ps, with its pressure corrected to DFT's, to 45% of their starting temperature, and then to 300 K in a few ps. VASP, in r²SCAN+rVV10 without spin, then relaxed each glass's atoms and volume at 0 K. Springs kept the hot anions from pairing. So fast a quench leaves more disorder than a real glass has, and the composition may really crystallise or unmix.", "cell": "Number 5 of 6. One cell's values scatter about the glass's.", "atoms_in_the_cell": {"Al": 38, "Ca": 9, "N": 22, "O": 33}, "structure": {"method": "A learned potential's quench, last relaxed in r²SCAN+rVV10 by our DFT code.", "cubic_cell_side_angstrom": 10.591, "positions_angstrom": {"Al": [[0.21, 5.96, 8.43], [0.91, 2.76, 8.5], [8.48, 3.48, 5.31], [9.57, 9.78, 1.41], [5.27, 10.55, 9.53], [6.69, 8.91, 2.83], [1.32, 8.72, 2.21], [3.57, 6.38, 7.09], [1.76, 7.3, 10.36], [7.05, 1.63, 7.63], [2.52, 8.76, 5.19], [7.92, 9.39, 8.77], [1.55, 0.67, 6.16], [0.77, 3.91, 3.74], [2.85, 4.92, 9.21], [2.63, 6.01, 1.96], [3.02, 2.38, 4.78], [6.24, 3.12, 3.3], [7.29, 0.81, 1.33], [9.54, 2.01, 2.48], [5.42, 7.3, 9.16], [7.63, 6.16, 4.33], [4.4, 8.21, 1.01], [7.98, 6.49, 7.32], [3.26, 9.3, 8.09], [7.8, 0.83, 4.11], [8.62, 3.92, 8.56], [5.65, 5.84, 2.1], [3.99, 4.7, 4.48], [3.84, 2.06, 7.91], [0.36, 10.48, 3.84], [9.38, 1.31, 9.99], [9.5, 0.75, 6.68], [5.99, 4.21, 6.55], [10.02, 6.38, 2.59], [1.76, 1.34, 2.42], [7.95, 3.97, 1.04], [4.86, 0.61, 1.96]], "Ca": [[5.5, 3.87, 9.99], [8.87, 8.67, 5.3], [0.16, 9.0, 8.26], [8.29, 7.0, 0.19], [2.07, 0.48, 10.29], [5.15, 7.48, 4.98], [0.45, 4.06, 0.48], [5.2, 0.57, 5.3], [0.66, 6.02, 5.52]], "N": [[6.3, 4.14, 1.75], [9.23, 10.04, 10.07], [9.28, 0.27, 3.09], [8.54, 2.14, 0.9], [0.44, 1.42, 7.39], [7.27, 7.58, 8.74], [10.4, 4.26, 8.71], [4.06, 5.79, 3.02], [4.67, 5.37, 6.06], [7.97, 1.59, 5.93], [2.23, 5.53, 0.2], [0.6, 2.77, 2.38], [6.75, 7.08, 3.01], [4.69, 2.94, 4.33], [2.72, 3.17, 8.84], [6.32, 1.21, 2.92], [5.59, 2.7, 7.65], [7.81, 4.6, 7.06], [2.62, 7.84, 1.38], [1.81, 1.05, 4.26], [3.79, 0.37, 8.65], [0.86, 10.4, 1.78]], "O": [[8.85, 9.77, 7.32], [8.43, 2.11, 8.65], [0.06, 7.1, 9.77], [5.05, 9.39, 2.15], [2.65, 7.09, 5.67], [5.77, 0.87, 0.36], [4.34, 7.93, 7.68], [6.65, 0.04, 8.44], [9.36, 6.61, 4.17], [3.3, 1.22, 1.58], [10.2, 8.0, 1.82], [2.12, 8.74, 9.34], [2.26, 4.02, 4.71], [7.32, 7.09, 5.81], [7.73, 4.57, 9.97], [1.02, 5.62, 2.91], [5.41, 6.78, 0.55], [9.19, 5.22, 1.54], [4.92, 8.89, 10.03], [8.32, 2.68, 3.61], [4.06, 9.4, 4.83], [10.44, 10.36, 5.51], [1.97, 5.97, 7.96], [1.19, 8.77, 3.98], [10.14, 4.07, 4.98], [4.47, 5.7, 8.85], [7.06, 9.71, 4.41], [7.03, 4.46, 4.62], [9.83, 6.86, 7.2], [2.07, 9.58, 6.73], [0.42, 1.95, 10.07], [3.16, 1.59, 6.33], [7.68, 9.57, 1.51]]}}, "density": {"method": "The volume that VASP's r²SCAN+rVV10 gave after the learned potential's quench.", "known_error": "It was 4% from the measured density (root mean square) in 45 oxide glasses and dense films.", "g_per_cm3": 3.11}, "thermal_conductivity": {"method": "Calculated by the harmonic theory of Allen and Feldman, in r²SCAN+rVV10 without spin, by our plane-wave PAW DFT code. That relaxed the cell's atoms again at its volume, to 0.003 eV/Å, and found its force constants by perturbation theory, at 500 eV and Γ. They were interpolated to 4×4×4 wavevectors, with the long-ranged forces of the Born charges. A mode's diffusivity sums its couplings to the others by the heat flux, and we gave that sum's delta function a Gaussian's standard deviation of 1.4 meV, which is four spacings of the lower half of the modes. The modes have Bose–Einstein statistics, and the structure is frozen at every temperature. Anharmonicity, the long free paths of sound waves, any electrons' heat and a film's interfaces are left out.", "known_error": "It usually reads low, and it failed its check on films. For about 55 bulk oxide glasses at room temperature, it gave a median 0.8 of the measured value, and 0.65 to 1.1 for eight in ten. About a quarter of those were measured as diffusivities, which we multiplied by our own heat capacities. For 19 oxide and nitride films the median was 0.8 too, but that range was 0.5 to 1.6, and it predicted the changes between one laboratory's films no better than assuming none. In–Zn and In–Ga–Zn oxides read 0.45 to 0.75, and no oxide of Hf or Zr could be checked. Other temperatures are nearly unchecked, and the cold values can be much lower still, as Si₃N₄'s was at 100 K.", "at_300_k_w_per_m_k": 1.35, "along_x_y_and_z_at_300_k_w_per_m_k": [1.47, 1.29, 1.28], "by_temperature_w_per_m_k": {"100 K": 0.527, "150 K": 0.834, "200 K": 1.06, "250 K": 1.23, "300 K": 1.35, "400 K": 1.5, "500 K": 1.58, "600 K": 1.63}}, "dielectric_response": {"method": "Perturbation theory in r²SCAN+rVV10 by our DFT code, on a shifted 2×2×2 mesh, with the ions' part from the harmonic modes at Γ. One soft mode can dominate that part in a cell.", "known_error": "These weren't themselves checked against measurements. In 356 oxide cells both constants were a median 2% above those of a method in VASP, whose static constant erred by about 25% against measured oxides. That one was 1.6 to 1.8 times too high for five of nine films with much La or Zr, and only 0.4 to 0.6 of the four highest measured constants, those of Nb₂O₅, SrTa₂O₆, LaLuO₃ and a bismuth borate.", "electronic_dielectric_constant": 3.54, "static_dielectric_constant": 10.6, "mean_born_charges_e": {"Al": 2.59, "Ca": 2.43, "N": -2.35, "O": -2.08}}, "run_times": ["r²SCAN+rVV10 relaxation, perturbation theory with a field and Allen–Feldman sums in our DFT code (102 atoms): 339 s on 16 vCPUs (AMD EPYC)."]}